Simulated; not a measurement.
{"formula": "CaSe", "space_group": "Fm-3m", "property": "lattice thermal conductivity", "of": {"temperature_K": 600}, "method": {"name": "the phonons' Boltzmann equation with three-phonon, four-phonon and isotope scattering, and wave-like tunnelling between branches, on forces from r²SCAN+rVV10", "program": "The DFT code, phono3py 4.13 and FourPhonon 1.3, with our own scripts for the force constants", "known_error": "In our test of r²SCAN near 300 K on 44 crystals that are bonded in three dimensions, it lay typically 13% above single crystals' measured values and 50% above polycrystals', and one in ten was off by a factor of 2."}, "notes": ["The conductivity is a mean over directions, for the perfect lattice as it is at 0 K, whether or not that survives to this temperature.", "The force constants were fitted to the forces in 72 randomly displaced supercells, with Born charges found by perturbation theory with r²SCAN.", "The strongest bonds set the cubic forces' share, which says little of a loosely held atom.", "The carriers' medians are weighted by the heat that each mode carries, and that of the free path needn't be the product of the other two. These medians follow whichever modes still carry the heat, so more scattering can raise them.", "Branches are counted from the lowest at each wavevector.", "The phonons' mesh has 9,261 wavevectors, and a listed mode's share of the heat is that of all its equivalent wavevectors together. The modes nearest Γ also stand for the longer waves that the mesh misses, so their shares, and those of the lowest frequencies, depend on the mesh. The four-phonon rates are sampled at random, so the lifetime and share of a mode that is scattered mostly that way can be far off.", "Tunnelling between branches is in the conductivity, and is left out of the shares of the heat and of the medians.", "The grains' walls are taken to scatter every phonon.", "Wavevectors q are in the reciprocal axes of the conventional cell.", "The remaining notes are on the crystal's structure and ground state.", "The gap in r²SCAN+rVV10 is typically 20 to 30% too narrow, by our tests."], "values": {"conductivity_W_per_m_K": 8.2, "isotopically_pure_conductivity_W_per_m_K": 8.5, "conductivity_in_100_nm_grains_W_per_m_K": 5.6, "frequency_below_which_heat_is_carried_in_100_nm_grains_cm-1": {"50%": 100, "90%": 142}, "percent_of_heat_by_the_lowest_three_branches_in_100_nm_grains": 93, "lattice_thermal_diffusivity_mm2_per_s": 5.1, "isochoric_heat_capacity_MJ_per_m3_K": 1.59, "heat_carriers": {"median_free_path_nm": 17, "median_speed_km_per_s": 2.7, "median_lifetime_ps": 6.8, "percent_of_heat_capacity_that_carries_half_the_heat": 5.7}, "frequency_below_which_heat_is_carried_cm-1": {"50%": 86, "90%": 135}, "percent_of_heat_by_frequency_cm-1": {"0 to 20": 8, "20 to 40": 17, "40 to 60": 10, "60 to 80": 11, "80 to 100": 17, "100 to 120": 19, "120 to 140": 10, "140 to 160": 3, "over 160": 5}, "percent_of_heat_by_branch": {"1": 40, "2": 29, "3": 26, "4": 2, "5": 1, "6": 2}, "modes_that_carry_the_most_heat": [{"branch": 3, "at": "q = (1/21, 1/21, 1/21)", "equivalent_wavevectors": 8, "frequency_cm-1": 23, "speed_km_per_s": 4.9, "lifetime_ps": 140, "percent_of_heat": 5.3}, {"branch": 1, "at": "q = (2/21, 0, 0)", "equivalent_wavevectors": 6, "frequency_cm-1": 15, "speed_km_per_s": 2.7, "lifetime_ps": 480, "percent_of_heat": 3.8}, {"branch": 2, "at": "q = (2/21, 0, 0)", "equivalent_wavevectors": 6, "frequency_cm-1": 15, "speed_km_per_s": 2.7, "lifetime_ps": 480, "percent_of_heat": 3.8}, {"branch": 1, "at": "q = (2/21, 2/21, 0)", "equivalent_wavevectors": 12, "frequency_cm-1": 21, "speed_km_per_s": 2.7, "lifetime_ps": 270, "percent_of_heat": 3.6}, {"branch": 1, "at": "q = (4/21, 2/21, 0)", "equivalent_wavevectors": 24, "frequency_cm-1": 33, "speed_km_per_s": 2.6, "lifetime_ps": 130, "percent_of_heat": 2.5}, {"branch": 1, "at": "q = (2/7, 2/21, 0)", "equivalent_wavevectors": 24, "frequency_cm-1": 45, "speed_km_per_s": 2.4, "lifetime_ps": 62, "percent_of_heat": 1.0}, {"branch": 3, "at": "q = (2/21, 2/21, 2/21)", "equivalent_wavevectors": 8, "frequency_cm-1": 45, "speed_km_per_s": 4.8, "lifetime_ps": 35, "percent_of_heat": 0.9}, {"branch": 1, "at": "q = (5/21, 1/7, 1/21)", "equivalent_wavevectors": 48, "frequency_cm-1": 44, "speed_km_per_s": 2.7, "lifetime_ps": 18, "percent_of_heat": 0.8}], "heat_capacity_weighted_anharmonic_linewidth_percent_of_frequency": 2.1, "cubic_forces_at_classical_thermal_displacements_percent_of_harmonic": 24, "four_phonon_percent_of_heat_carrying_phonons_scattering": 22, "tunnelling_percent_of_conductivity": 1}, "structure": {"cell": {"a": 5.908}, "sites": [["Ca", "4a", 0, 0, 0], ["Se", "4b", 0.5, 0.5, 0.5]], "relaxed_in": "r²SCAN+rVV10", "starting_structure": "a measured one from the Crystallography Open Database"}, "ground_state": {"method": "r²SCAN+rVV10", "program": "dft", "energy_above_hull_meV_per_atom": 0, "magnetic_order": "none"}, "notes_on_the_results": {"notes": ["The conductivity would be 40% higher without four-phonon scattering, and 1% lower in the relaxation-time approximation.", "Our own correction for the longest sound waves, which phono3py's mesh samples poorly, gives 6% of the conductivity.", "By the fitted force constants, the lowest optical mode at Γ is 185 cm⁻¹, with 66% of its kinetic energy on Ca and 34% on Se; and the lowest mode of the waves that double the cell, at X, is 86 cm⁻¹, moving the atoms mostly across the wavevector, with 71% of its kinetic energy on Se and 29% on Ca.", "A separate calculation of its harmonic spectrum, by frozen waves, found no imaginary mode at its own wavevectors."]}, "run_times": {"this_property": ["Drawing of randomly displaced supercells: 1 s on 4 vCPUs (AMD EPYC).", "r²SCAN+rVV10 single point, 34 runs: from 8 s (30 atoms, 2×2×2 k-mesh) to 39 s (30 atoms, 3×3×3 k-mesh) on 16 vCPUs (AMD EPYC), summing to 7.2 min.", "r²SCAN+rVV10 single point, 42 runs: from 12 s (16 atoms, 12 k-points) to 23 s (26 atoms, 9 k-points) on 4 vCPUs (AMD EPYC), summing to 13 min.", "r²SCAN DFPT permittivity and Born charges with their ground state (2 atoms, 6×6×6 k-mesh, further k-points of its own for the field's response): 8 s on 4 vCPUs (AMD EPYC).", "phono3py and FourPhonon, phonon Boltzmann transport with three-phonon scattering and randomly sampled four-phonon processes, after a fit of force constants to given forces (2 atoms, 9,261 three-phonon q-points): 1.9 min on 16 vCPUs (AMD EPYC).", "Together these used 3.3 vCPU-hours."]}}